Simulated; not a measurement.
{"formula": "La6N5F", "space_group": "C2/m", "property": "band gap", "method": {"name": "HSE06, without phonons or spin–orbit coupling", "program": "dft", "known_error": "In our tests HSE06 closed several narrow gaps, of up to 0.3 eV, and an optical one of 0.75 eV. A zero can also be false where the real crystal has a lower symmetry."}, "notes": ["The calculation keeps the crystal's symmetry, so it could miss a gap that needs orbitals or charges to order, or atoms to pair."], "values": {"band_gap_eV": 0.0}, "structure": {"cell": {"a": 6.476, "b": 11.224, "c": 6.467, "beta": 109.64}, "sites": [["La", "4i", 0.2377, 0, 0.7607], ["La", "8j", 0.2418, 0.1737, 0.2456], ["N", "2a", 0, 0, 0], ["N", "4g", 0, 0.3276, 0], ["N", "4h", 0, 0.1648, 0.5], ["F", "2d", 0, 0.5, 0.5]], "relaxed_in": "r²SCAN", "starting_structure": "a calculated one from the Alexandria database"}, "ground_state": {"method": "r²SCAN", "program": "dft", "energy_above_hull_meV_per_atom": 0, "band_gap_eV": 0.0, "magnetic_order": "none"}, "run_times": {"this_property": ["HSE06 single point with band energies (12 atoms, 80 k-points, bands at 9 k-points): 5.6 min on 16 vCPUs (AMD EPYC)."]}}